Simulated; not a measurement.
{"formula": "K2LaP2S7", "space_group": "P2_1/c", "property": "effective masses", "method": {"name": "r²SCAN+rVV10 without spin–orbit coupling or phonons, as the bare bands' conductivity masses, averaged over each edge's carriers at 300 K", "program": "The DFT code and BoltzTraP2 26.3.1", "known_error": "In our tests against HSE06 with spin–orbit coupling, r²SCAN's mean masses were 8% off for the electrons of 12 semiconductors and 13% off for the holes of nine, which were mostly too light."}, "notes": ["A carrier's mass is the harmonic mean over directions.", "The distance to the next band is the least at one k-point, among the states within 0.1 eV of the edge.", "Coordinates of k are in the reciprocal axes of the conventional cell.", "The remaining notes are on the crystal's structure and ground state.", "The gap in r²SCAN+rVV10 is typically 20 to 30% too narrow, by our tests."], "caution": "The crystal's structure or ground state is in some doubt; see the notes after the results.", "values": {"electron_mass_mₑ": 1.4, "electron_masses_by_direction_mₑ": {"along b": 0.65, "at 5° from a": 2.1, "at 5° from the normal to the ab plane": 5.3}, "electron_density_of_states_mass_mₑ": 2.1, "effective_density_of_conduction_states_at_300_K_per_cm3": 7.8e+19, "conduction_bottom_at": "near k = (0.47, 0, −0.23)", "distance_to_the_next_conduction_band_eV": 0.0, "hole_mass_mₑ": 2.1, "hole_masses_by_direction_mₑ": {"along b": 1.0, "at 16° from [101]": 2.5, "at 24° from a": 19}, "hole_density_of_states_mass_mₑ": 3.5, "effective_density_of_valence_states_at_300_K_per_cm3": 1.7e+20, "valence_top_at": "near k = (0.47, 0, −0.23)", "distance_to_the_next_valence_band_eV": 0.0}, "structure": {"cell": {"a": 8.993, "b": 6.819, "c": 20.875, "beta": 107.3}, "sites": [["K", "4e", 0.1576, 0.0326, 0.3093], ["K", "4e", 0.252, 0.5098, 0.4918], ["La", "4e", 0.3385, 0.0235, 0.6507], ["P", "4e", 0.0429, 0.0103, 0.4557], ["P", "4e", 0.4253, 0.5176, 0.3324], ["S", "4e", 0.0359, 0.2352, 0.5992], ["S", "4e", 0.0634, 0.749, 0.0963], ["S", "4e", 0.2103, 0.0066, 0.7634], ["S", "4e", 0.2745, 0.0319, 0.4945], ["S", "4e", 0.4118, 0.0667, 0.2177], ["S", "4e", 0.4295, 0.75, 0.3935], ["S", "4e", 0.472, 0.2233, 0.8922]], "relaxed_in": "r²SCAN+rVV10", "starting_structure": "a measured one from the Crystallography Open Database"}, "ground_state": {"method": "r²SCAN+rVV10", "program": "dft", "energy_above_hull_meV_per_atom": 0, "magnetic_order": "none"}, "notes_on_the_results": {"notes": ["The remaining notes are on the crystal's structure and ground state.", "Learned potentials relaxed some other structures of this formula and put them higher, and DFT didn't calculate them, so one may still be lower."]}, "run_times": {"this_property": ["r²SCAN+rVV10 single point with band energies, 7 runs (48 atoms, 8 k-points): from 10 s (bands at 2 k-points) to 3.0 min (bands at 320 k-points) on 16 vCPUs (AMD EPYC), summing to 8.8 min.", "BoltzTraP2, band interpolation and Boltzmann transport (48 atoms, 14 bands, 378 irreducible k-points): 12 s on 4 vCPUs (AMD EPYC).", "Together these used 2.4 vCPU-hours."]}}